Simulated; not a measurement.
{"material": "amorphous B₅₃Mg₄₇ oxynitride with 29% N", "nominal_atomic_percent": {"B": 25.18, "Mg": 22.33, "N": 15.22, "O": 37.27}, "how_its_cells_were_made": "The learned potential PET-MAD-S 1.6 cooled 6 melts of about 100 atoms (starting temperature 2700 to 3300 K) at 74 to 91 K/ps, with its pressure corrected to DFT's, to 45% of their starting temperature, and then to 300 K in a few ps. VASP, in r²SCAN+rVV10 without spin, then relaxed each glass's atoms and volume at 0 K. Springs kept the hot anions from pairing. So fast a quench leaves more disorder than a real glass has, and the composition may really crystallise or unmix.", "caution": "Some of these results are doubtful; see the notes after them.", "cell": "Number 1 of 6. One cell's values scatter about the glass's.", "atoms_in_the_cell": {"B": 25, "Mg": 22, "N": 15, "O": 37}, "structure": {"method": "A learned potential's quench, last relaxed in r²SCAN+rVV10 by our DFT code.", "cubic_cell_side_angstrom": 10.256, "positions_angstrom": {"B": [[4.46, 4.97, 0.01], [8.49, 3.93, 1.46], [7.21, 1.96, 8.04], [4.82, 3.68, 3.76], [7.39, 3.53, 3.74], [4.09, 5.45, 7.17], [9.16, 7.89, 4.17], [7.38, 9.51, 3.63], [2.98, 9.02, 5.2], [8.1, 7.19, 10.14], [4.41, 10.06, 0.91], [3.08, 7.1, 1.93], [4.7, 6.11, 3.71], [8.23, 2.5, 5.84], [7.3, 0.57, 1.83], [6.78, 7.2, 4.06], [0.25, 6.47, 9.44], [4.34, 0.57, 6.17], [5.05, 8.53, 2.82], [0.79, 4.15, 5.7], [1.97, 8.71, 0.2], [0.66, 8.63, 5.83], [0.78, 1.97, 2.0], [7.44, 7.57, 7.67], [1.01, 8.64, 8.13]], "Mg": [[9.98, 9.61, 2.27], [2.79, 6.84, 8.6], [9.97, 2.08, 4.41], [7.19, 10.04, 9.8], [1.46, 0.75, 9.96], [5.73, 7.55, 0.01], [2.44, 3.68, 3.97], [1.31, 6.78, 3.92], [9.64, 6.27, 6.85], [3.85, 0.03, 8.78], [4.85, 2.65, 7.12], [5.38, 7.9, 6.0], [8.63, 10.03, 6.98], [9.41, 2.24, 9.45], [6.73, 4.92, 5.94], [6.35, 2.97, 0.15], [1.14, 4.75, 1.34], [8.85, 6.43, 2.13], [1.42, 4.0, 8.3], [5.13, 0.78, 3.85], [3.61, 2.41, 1.55], [1.46, 1.22, 6.93]], "N": [[8.12, 1.0, 8.51], [3.47, 1.09, 7.15], [4.18, 9.52, 5.43], [5.83, 6.33, 4.6], [0.54, 9.47, 6.99], [1.79, 8.48, 4.97], [4.28, 7.25, 2.77], [6.37, 8.5, 3.54], [2.11, 9.07, 9.03], [7.5, 7.92, 9.08], [0.59, 7.25, 8.3], [8.42, 3.37, 4.68], [4.05, 4.85, 3.67], [4.51, 3.77, 0.47], [4.6, 9.75, 2.26]], "O": [[4.22, 6.84, 7.14], [0.15, 4.48, 6.85], [1.26, 2.82, 5.46], [7.72, 6.29, 7.17], [2.08, 6.22, 2.21], [3.47, 0.78, 0.43], [8.13, 6.86, 4.07], [9.56, 4.63, 1.94], [9.86, 7.71, 5.48], [8.27, 3.57, 0.17], [0.97, 2.13, 8.59], [7.33, 6.9, 0.99], [8.63, 9.26, 4.11], [6.53, 1.27, 1.02], [1.04, 9.38, 0.9], [5.13, 9.44, 10.09], [2.91, 7.87, 0.76], [5.99, 2.22, 8.63], [0.96, 5.31, 9.74], [7.45, 2.89, 6.92], [2.92, 5.01, 7.73], [9.45, 6.79, 0.06], [7.44, 3.66, 2.35], [1.11, 5.03, 4.7], [7.1, 8.58, 6.77], [0.23, 1.84, 0.79], [5.03, 4.55, 6.79], [0.47, 1.1, 3.0], [4.17, 2.46, 3.44], [6.11, 3.58, 4.27], [10.04, 7.71, 3.04], [7.09, 0.58, 3.25], [8.22, 9.93, 1.36], [4.44, 6.18, 9.8], [1.73, 3.01, 2.18], [8.95, 1.34, 5.85], [5.44, 1.27, 5.74]]}}, "density": {"method": "The volume that VASP's r²SCAN+rVV10 gave after the learned potential's quench.", "known_error": "It was 4% from the measured density (root mean square) in 45 oxide glasses and dense films.", "g_per_cm3": 2.47}, "thermal_conductivity": {"method": "Calculated by the harmonic theory of Allen and Feldman, in r²SCAN+rVV10 without spin, by our plane-wave PAW DFT code. That relaxed the cell's atoms again at its volume, to 0.003 eV/Å, and found its force constants by perturbation theory, at 500 eV and Γ. They were interpolated to 4×4×4 wavevectors, with the long-ranged forces of the Born charges. A mode's diffusivity sums its couplings to the others by the heat flux, and we gave that sum's delta function a Gaussian's standard deviation of 1.6 meV, which is four spacings of the lower half of the modes. The modes have Bose–Einstein statistics, and the structure is frozen at every temperature. Anharmonicity, the long free paths of sound waves, any electrons' heat and a film's interfaces are left out.", "known_error": "It usually reads low, and it failed its check on films. For about 55 bulk oxide glasses at room temperature, it gave a median 0.8 of the measured value, and 0.65 to 1.1 for eight in ten. About a quarter of those were measured as diffusivities, which we multiplied by our own heat capacities. For 19 oxide and nitride films the median was 0.8 too, but that range was 0.5 to 1.6, and it predicted the changes between one laboratory's films no better than assuming none. In–Zn and In–Ga–Zn oxides read 0.45 to 0.75, and no oxide of Hf or Zr could be checked. Other temperatures are nearly unchecked, and the cold values can be much lower still, as Si₃N₄'s was at 100 K.", "at_300_k_w_per_m_k": 0.918, "along_x_y_and_z_at_300_k_w_per_m_k": [0.967, 0.887, 0.9], "by_temperature_w_per_m_k": {"100 K": 0.458, "150 K": 0.645, "200 K": 0.77, "250 K": 0.856, "300 K": 0.918, "400 K": 1.0, "500 K": 1.05, "600 K": 1.09}}, "dielectric_response": {"method": "Perturbation theory in r²SCAN+rVV10 by our DFT code, on a shifted 2×2×2 mesh, with the ions' part from the harmonic modes at Γ. One soft mode can dominate that part in a cell.", "known_error": "These weren't themselves checked against measurements. In 356 oxide cells both constants were a median 2% above those of a method in VASP, whose static constant erred by about 25% against measured oxides. That one was 1.6 to 1.8 times too high for five of nine films with much La or Zr, and only 0.4 to 0.6 of the four highest measured constants, those of Nb₂O₅, SrTa₂O₆, LaLuO₃ and a bismuth borate.", "electronic_dielectric_constant": 2.87, "static_dielectric_constant": 7.61, "mean_born_charges_e": {"B": 1.97, "Mg": 2.0, "N": -1.98, "O": -1.72}}, "notes_on_the_results": {"caution": ["In this cell, as last relaxed in r²SCAN+rVV10 by our DFT code, boron has only two neighbours within 2 Å at 2 of 25 sites. The learned potential's fast quench often leaves such atoms, which a real glass needn't have. In r²SCAN+rVV10, cells with them typically have a harmonic mode at 1,800 to 2,100 cm⁻¹, which cells without them lack."]}, "run_times": ["r²SCAN+rVV10 relaxation, perturbation theory with a field and Allen–Feldman sums in our DFT code (99 atoms): 327 s on 16 vCPUs (Intel Xeon)."]}